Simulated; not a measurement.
{"material": "amorphous Al₀.₆Sc₀.₄O₁.₅ on GaSb", "family": "amorphous insulators on silicon, germanium and other cubic channels", "design": {"channel": "GaSb", "host": "Al", "guest": "Sc", "share": 0.4, "nitrogen": 0}, "what": "one periodic stack of amorphous Al₀.₆Sc₀.₄O₁.₅ and GaSb(001), with two interfaces", "formula": "Al42Ga48Sc28O117Sb40", "method": "A stack is periodic, with two abrupt interfaces on GaSb(001), and has no native oxide, interlayer, hydrogen or fixed charge. Both of the channel's faces end in Ga. The insulator has just enough extra anions to take the electrons of the faces' cut bonds. The insulator was melted and quenched between the faces by the learned potential PET-MAD, with every mass set to 25 u, under restraints that keep the channel whole, its back bonds free of anions, the anions apart and the film unpolarised. Then r²SCAN relaxed it for up to about eight steps at one k-point, with the channel's inner planes held, and lined up the two sides by the potentials at their atoms. The insulator's edges are medians over 6 cells of the glass alone, which PET-MAD quenched and r²SCAN relaxed. They are from PBE0 with 1/ε∞ of exact exchange, in one snapshot of PET-MAD's zero-point and 300 K vibrations. The channel's edges are HSE06's at r²SCAN's lattice, with the valence edge raised as spin–orbit coupling raises r²SCAN's. The code is our DFT code, but for the channel's lattice and spin–orbit shift and the glass's ε∞, which are VASP's.", "check_against_measurements": {"summary": "This method failed its check, against internal photoemission from one group on 12 channels and photoemission from seven groups on silicon. Between channels, a change in the insulator's conduction edge over the channel's valence edge was 0.68 eV off (root mean square), where 0.5 was allowed and predicting no change gives 0.70. A change of insulator was 0.69 eV off for electrons, against 0.64, and 0.87 for holes, against 0.92. Without silica, both were about twice as far off as predicting no change. Against internal photoemission, the conduction edges of insulators other than silica lay 0.5 eV too low on silicon, on average, and 0.5 eV too high on germanium. Barriers for holes were 0.7 eV too high on average, and Al₂O₃'s and HfO₂'s on silicon 0.9 to 2.3 eV too high. Nine of the alloy channels weren't compared, SiGe among them. The channel's gap, which the barrier for electrons subtracts, is unchecked, as are the density, the permittivity and the bonds.", "properties": {}}, "caveats": ["The potential feels no long-range field, and it sets where the ions near the interface end up, and so the interface's dipole. Melting eight pairs again in r²SCAN moved their mean barriers by up to 0.7 eV, and the standard errors leave that out.", "A stack has a gap if r²SCAN gives it over 0.3 eV at its one k-point. The others are averaged in, and the mean is unsound if they are the majority.", "By our own rule, a cell is partly crystallised if its cations' strongest Bragg peak is over half a perfect crystal's. Glassy ones have 0.15 to 0.4 of it, and some lie between.", "The hybrid's gaps of these glasses can miss those of real films by about 2 eV either way. Silica's is 9.9 eV against a measured 8.9 (Afanas'ev and Stesmans, 2000)."], "against_photoemission": "This very pair wasn't compared. In the check's Al₂O₃ on GaSb, the insulator's conduction edge over the channel's valence edge is within 0.1 eV of one group's measured value, and the barrier for holes is 1.14 eV above what follows from that group's gap of the insulator. This design may miss by another amount.", "this_stack": {"electron_barrier_ev": 1.861, "hole_barrier_ev": 4.138, "r2scan_gap_at_one_k_point_ev": 1.051}, "mean_of_all_stacks": {"electron_barrier_ev": 2.266, "hole_barrier_ev": 3.733, "percent_with_a_gap": 100.0}, "partly_crystallised": false, "strongest_bragg_peak_of_the_cations": 0.149, "mean_atom_of_the_channel_faces": {"bonds_to_insulator_anions": 2.0, "bonds_to_insulator_cations": 0.25, "bonds_along_the_face": 0.0, "share_with_under_four_bonds": 0.0}, "largest_force_left_ev_angstrom": 0.062, "quench_ps": 13.8, "structure_from_learned_potential": {"lattice_angstrom": [[12.272, 0.0, 0.0], [0.0, 12.272, 0.0], [0.0, 0.0, 33.077]], "sites_fractional": [["Ga", 0.968, 0.9597, 0.4653], ["Ga", 0.2823, 0.2659, 0.4656], ["Ga", 0.0108, 0.5275, 0.4515], ["Ga", 0.2405, 0.7222, 0.4641], ["Ga", 0.5489, 0.0412, 0.4721], ["Ga", 0.736, 0.2486, 0.463], ["Ga", 0.5815, 0.5474, 0.4691], ["Ga", 0.7766, 0.7586, 0.4663], ["Sb", 0.1333, 0.3734, 0.4188], ["Sb", 0.3878, 0.1223, 0.4218], ["Sb", 0.1313, 0.8744, 0.4208], ["Sb", 0.3965, 0.6227, 0.4235], ["Sb", 0.6368, 0.3899, 0.4157], ["Sb", 0.877, 0.1233, 0.421], ["Sb", 0.631, 0.88, 0.4241], ["Sb", 0.8769, 0.6418, 0.4094], ["Ga", 0.0018, 0.2485, 0.3732], ["Ga", 0.253, 0.0054, 0.3737], ["Ga", 0.0125, 0.7615, 0.3688], ["Ga", 0.2594, 0.5026, 0.3735], ["Ga", 0.5033, 0.2554, 0.3733], ["Ga", 0.7515, 0.0023, 0.3733], ["Ga", 0.5034, 0.7558, 0.3742], ["Ga", 0.7551, 0.5058, 0.3681], ["Sb", 0.125, 0.125, 0.3246], ["Sb", 0.375, 0.375, 0.3246], ["Sb", 0.125, 0.625, 0.3246], ["Sb", 0.375, 0.875, 0.3246], ["Sb", 0.625, 0.125, 0.3246], ["Sb", 0.875, 0.375, 0.3246], ["Sb", 0.625, 0.625, 0.3246], ["Sb", 0.875, 0.875, 0.3246], ["Ga", 0.0, 0.0, 0.2783], ["Ga", 0.25, 0.25, 0.2783], ["Ga", 0.0, 0.5, 0.2783], ["Ga", 0.25, 0.75, 0.2783], ["Ga", 0.5, 0.0, 0.2783], ["Ga", 0.75, 0.25, 0.2783], ["Ga", 0.5, 0.5, 0.2783], ["Ga", 0.75, 0.75, 0.2783], ["Sb", 0.125, 0.375, 0.2319], ["Sb", 0.375, 0.125, 0.2319], ["Sb", 0.125, 0.875, 0.2319], ["Sb", 0.375, 0.625, 0.2319], ["Sb", 0.625, 0.375, 0.2319], ["Sb", 0.875, 0.125, 0.2319], ["Sb", 0.625, 0.875, 0.2319], ["Sb", 0.875, 0.625, 0.2319], ["Ga", 0.0, 0.25, 0.1855], ["Ga", 0.25, 0.0, 0.1855], ["Ga", 0.0, 0.75, 0.1855], ["Ga", 0.25, 0.5, 0.1855], ["Ga", 0.5, 0.25, 0.1855], ["Ga", 0.75, 0.0, 0.1855], ["Ga", 0.5, 0.75, 0.1855], ["Ga", 0.75, 0.5, 0.1855], ["Sb", 0.125, 0.125, 0.1391], ["Sb", 0.375, 0.375, 0.1391], ["Sb", 0.125, 0.625, 0.1391], ["Sb", 0.375, 0.875, 0.1391], ["Sb", 0.625, 0.125, 0.1391], ["Sb", 0.875, 0.375, 0.1391], ["Sb", 0.625, 0.625, 0.1391], ["Sb", 0.875, 0.875, 0.1391], ["Ga", 0.9999, 0.004, 0.0919], ["Ga", 0.2459, 0.2506, 0.0907], ["Ga", 0.0042, 0.4988, 0.0919], ["Ga", 0.2505, 0.7475, 0.0895], ["Ga", 0.5021, 0.9995, 0.0938], ["Ga", 0.7419, 0.256, 0.0921], ["Ga", 0.5033, 0.5022, 0.0892], ["Ga", 0.7491, 0.7437, 0.0926], ["Sb", 0.122, 0.3767, 0.0425], ["Sb", 0.3839, 0.1266, 0.0469], ["Sb", 0.128, 0.8835, 0.0437], ["Sb", 0.3781, 0.6236, 0.041], ["Sb", 0.6364, 0.385, 0.0385], ["Sb", 0.869, 0.1323, 0.049], ["Sb", 0.6188, 0.8671, 0.0476], ["Sb", 0.8785, 0.6233, 0.0453], ["Ga", 0.9741, 0.264, 0.9981], ["Ga", 0.2919, 0.9739, 0.0006], ["Ga", 0.9703, 0.7865, 0.0026], ["Ga", 0.264, 0.4841, 0.9941], ["Ga", 0.4793, 0.2796, 0.9994], ["Ga", 0.7633, 0.9814, 0.009], ["Ga", 0.4815, 0.7746, 0.9943], ["Ga", 0.8075, 0.4709, 0.9894], ["Sc", 0.0872, 0.1501, 0.5421], ["O", 0.2061, 0.2797, 0.9334], ["O", 0.4593, 0.1584, 0.7655], ["O", 0.1574, 0.0835, 0.597], ["Al", 0.8154, 0.3488, 0.6323], ["Al", 0.3942, 0.2782, 0.7507], ["Al", 0.5249, 0.1389, 0.815], ["O", 0.7642, 0.2838, 0.5883], ["O", 0.3941, 0.7966, 0.6707], ["O", 0.3108, 0.9423, 0.877], ["O", 0.792, 0.7893, 0.9118], ["O", 0.7737, 0.0912, 0.5362], ["Al", 0.5272, 0.0778, 0.7269], ["O", 0.1382, 0.7205, 0.6547], ["O", 0.4922, 0.9988, 0.8239], ["Sc", 0.0701, 0.4125, 0.6625], ["O", 0.6212, 0.6025, 0.8829], ["Al", 0.8195, 0.5959, 0.6174], ["Sc", 0.6184, 0.5694, 0.6661], ["Sc", 0.3947, 0.8733, 0.8152], ["Al", 0.3557, 0.299, 0.9314], ["O", 0.6322, 0.4334, 0.7129], ["O", 0.9693, 0.8887, 0.5925], ["Al", 0.8691, 0.6767, 0.9288], ["O", 0.009, 0.9775, 0.7586], ["Al", 0.9498, 0.9668, 0.8074], ["Sc", 0.5121, 0.5054, 0.7524], ["O", 0.4388, 0.3493, 0.705], ["O", 0.6137, 0.1712, 0.4695], ["O", 0.4384, 0.3828, 0.8996], ["O", 0.7834, 0.3203, 0.5097], ["Sc", 0.0327, 0.1619, 0.6286], ["Sc", 0.6428, 0.9324, 0.8029], ["Sc", 0.117, 0.6405, 0.9167], ["O", 0.148, 0.4696, 0.5341], ["O", 0.3646, 0.4424, 0.5676], ["O", 0.5402, 0.7982, 0.7806], ["Sc", 0.7501, 0.1092, 0.8536], ["O", 0.5787, 0.6501, 0.7191], ["Sc", 0.3761, 0.8246, 0.9143], ["O", 0.7973, 0.575, 0.7406], ["O", 0.268, 0.0568, 0.9535], ["Al", 0.2487, 0.3687, 0.5392], ["Al", 0.2715, 0.7793, 0.6417], ["O", 0.0756, 0.2008, 0.7619], ["O", 0.594, 0.8854, 0.6548], ["O", 0.1154, 0.6323, 0.4729], ["O", 0.3582, 0.1989, 0.6098], ["Al", 0.6062, 0.0361, 0.9206], ["O", 0.9611, 0.3252, 0.6251], ["O", 0.0162, 0.8458, 0.8246], ["O", 0.8855, 0.6672, 0.8046], ["Al", 0.0825, 0.5902, 0.5216], ["O", 0.2682, 0.7451, 0.8121], ["O", 0.9869, 0.8765, 0.6834], ["O", 0.5818, 0.5724, 0.8011], ["Al", 0.9629, 0.0051, 0.7089], ["O", 0.1814, 0.835, 0.7277], ["O", 0.3635, 0.8869, 0.7548], ["Sc", 0.0779, 0.5153, 0.7466], ["O", 0.3608, 0.3694, 0.9806], ["O", 0.2114, 0.0641, 0.7348], ["Al", 0.8809, 0.6855, 0.7514], ["Al", 0.7109, 0.5008, 0.9003], ["O", 0.2979, 0.6525, 0.606], ["O", 0.2384, 0.8471, 0.5938], ["O", 0.1855, 0.4752, 0.7055], ["O", 0.7145, 0.6225, 0.4877], ["O", 0.7811, 0.5658, 0.9435], ["O", 0.8163, 0.9543, 0.8212], ["O", 0.0164, 0.0251, 0.513], ["Al", 0.4707, 0.3904, 0.5338], ["Al", 0.515, 0.6206, 0.8469], ["O", 0.4718, 0.9913, 0.922], ["Al", 0.6225, 0.2565, 0.5945], ["Sc", 0.6683, 0.692, 0.7756], ["O", 0.2637, 0.2773, 0.7296], ["O", 0.038, 0.1514, 0.9712], ["O", 0.9835, 0.9551, 0.8929], ["Sc", 0.7822, 0.4864, 0.5206], ["O", 0.0915, 0.5296, 0.8683], ["Sc", 0.4467, 0.7545, 0.7306], ["O", 0.4831, 0.5483, 0.641], ["Al", 0.7689, 0.1854, 0.716], ["O", 0.7128, 0.9019, 0.5747], ["O", 0.7958, 0.8648, 0.6515], ["O", 0.7884, 0.7963, 0.7431], ["O", 0.5787, 0.4744, 0.5181], ["O", 0.6175, 0.1867, 0.7092], ["O", 0.6984, 0.7754, 0.8313], ["O", 0.2085, 0.2332, 0.5135], ["O", 0.8851, 0.355, 0.9651], ["Sc", 0.9435, 0.2631, 0.797], ["O", 0.1882, 0.9693, 0.8105], ["O", 0.3303, 0.1902, 0.887], ["Sc", 0.8925, 0.9666, 0.5514], ["Al", 0.2559, 0.284, 0.6214], ["Sc", 0.8088, 0.4253, 0.7174], ["O", 0.3558, 0.8529, 0.9772], ["O", 0.6816, 0.9517, 0.8857], ["Al", 0.2433, 0.731, 0.5634], ["Al", 0.3663, 0.5214, 0.6132], ["O", 0.3833, 0.6156, 0.7537], ["O", 0.0128, 0.4251, 0.8008], ["Al", 0.1203, 0.0687, 0.7791], ["O", 0.7874, 0.487, 0.6521], ["Al", 0.3094, 0.6116, 0.7998], ["O", 0.6317, 0.1558, 0.8933], ["O", 0.5102, 0.2589, 0.8433], ["Al", 0.1506, 0.1861, 0.7141], ["Al", 0.5575, 0.2819, 0.8984], ["O", 0.9374, 0.119, 0.5831], ["Al", 0.2515, 0.983, 0.613], ["O", 0.2063, 0.5573, 0.9521], ["Sc", 0.7243, 0.907, 0.7038], ["O", 0.9375, 0.6689, 0.8822], ["Al", 0.2953, 0.3872, 0.6948], ["O", 0.2872, 0.7367, 0.5154], ["Al", 0.2848, 0.9504, 0.715], ["O", 0.8233, 0.0484, 0.7107], ["Sc", 0.8598, 0.7879, 0.8472], ["Sc", 0.4519, 0.1164, 0.5748], ["O", 0.829, 0.2486, 0.8401], ["O", 0.5363, 0.0214, 0.5279], ["O", 0.1376, 0.0989, 0.894], ["Sc", 0.9385, 0.5461, 0.8432], ["Al", 0.6878, 0.8279, 0.6194], ["O", 0.863, 0.1222, 0.9023], ["O", 0.8442, 0.5122, 0.5749], ["O", 0.5994, 0.334, 0.6369], ["Al", 0.1579, 0.1462, 0.9467], ["Sc", 0.8607, 0.3042, 0.896], ["O", 0.0037, 0.093, 0.824], ["Al", 0.6587, 0.0265, 0.5573], ["Al", 0.9254, 0.8348, 0.6363], ["Al", 0.0817, 0.7763, 0.6992], ["O", 0.1603, 0.2611, 0.6637], ["Sc", 0.8367, 0.9547, 0.9253], ["O", 0.0262, 0.2613, 0.8765], ["Sc", 0.1499, 0.8259, 0.7861], ["Al", 0.5766, 0.3179, 0.6871], ["O", 0.3996, 0.9832, 0.6092], ["O", 0.1631, 0.3116, 0.5827], ["O", 0.2399, 0.931, 0.6627], ["O", 0.427, 0.0187, 0.6951], ["Al", 0.1378, 0.4462, 0.8297], ["O", 0.8741, 0.8953, 0.983], ["O", 0.198, 0.7792, 0.9035], ["O", 0.4833, 0.2263, 0.9461], ["O", 0.6056, 0.1116, 0.597], ["O", 0.8296, 0.2732, 0.7532], ["O", 0.9889, 0.6984, 0.9568], ["O", 0.9738, 0.4406, 0.7091], ["O", 0.7042, 0.0206, 0.9597], ["O", 0.3595, 0.3642, 0.4995], ["O", 0.0196, 0.6817, 0.7341], ["Sc", 0.3913, 0.3764, 0.8429], ["O", 0.9308, 0.6878, 0.6289], ["Al", 0.9954, 0.1077, 0.88], ["O", 0.6722, 0.3669, 0.9092], ["O", 0.5243, 0.2732, 0.5563], ["O", 0.7932, 0.2814, 0.6778], ["Al", 0.1792, 0.2441, 0.8807], ["Sc", 0.6295, 0.784, 0.8921], ["O", 0.9544, 0.5254, 0.5073], ["Al", 0.8434, 0.2163, 0.549], ["O", 0.1943, 0.5301, 0.7918], ["O", 0.4717, 0.7606, 0.8615], ["O", 0.0355, 0.11, 0.6863], ["O", 0.3891, 0.5516, 0.839], ["Al", 0.353, 0.0582, 0.9061], ["Sc", 0.0185, 0.4046, 0.5685], ["O", 0.2241, 0.3397, 0.8434], ["O", 0.8331, 0.4626, 0.8739], ["O", 0.4221, 0.3875, 0.7819], ["Sc", 0.1411, 0.9125, 0.8741], ["Al", 0.0668, 0.6517, 0.6144], ["O", 0.6173, 0.9742, 0.741], ["O", 0.976, 0.2742, 0.5371], ["O", 0.0649, 0.5124, 0.6169], ["O", 0.2964, 0.4139, 0.6422], ["O", 0.1032, 0.6799, 0.5631], ["O", 0.5256, 0.7675, 0.9407], ["O", 0.8683, 0.8632, 0.4927], ["Al", 0.4566, 0.9268, 0.6543], ["O", 0.7003, 0.6792, 0.6231], ["O", 0.6602, 0.1036, 0.8044]]}, "structure_after_r2scan": {"lattice_angstrom": [[12.272, 0.0, 0.0], [0.0, 12.272, 0.0], [0.0, 0.0, 33.077]], "sites_fractional": [["Ga", 0.9614, 0.9537, 0.465], ["Ga", 0.2714, 0.2621, 0.4655], ["Ga", 0.003, 0.5202, 0.451], ["Ga", 0.232, 0.7139, 0.4644], ["Ga", 0.5392, 0.0379, 0.471], ["Ga", 0.7297, 0.2424, 0.4626], ["Ga", 0.5715, 0.5429, 0.4694], ["Ga", 0.7696, 0.752, 0.4656], ["Sb", 0.1283, 0.3706, 0.4183], ["Sb", 0.3808, 0.1211, 0.4218], ["Sb", 0.1272, 0.8701, 0.4218], ["Sb", 0.3923, 0.6211, 0.4239], ["Sb", 0.6338, 0.3882, 0.4162], ["Sb", 0.8729, 0.1187, 0.4215], ["Sb", 0.6264, 0.877, 0.4248], ["Sb", 0.8736, 0.6387, 0.4092], ["Ga", 0.998, 0.2443, 0.3729], ["Ga", 0.2494, 0.0019, 0.3736], ["Ga", 0.0105, 0.7591, 0.3688], ["Ga", 0.2566, 0.5006, 0.3734], ["Ga", 0.5007, 0.2533, 0.3736], ["Ga", 0.7481, 0.9988, 0.3733], ["Ga", 0.5013, 0.7535, 0.3742], ["Ga", 0.752, 0.5029, 0.3679], ["Sb", 0.125, 0.125, 0.3246], ["Sb", 0.375, 0.375, 0.3246], ["Sb", 0.125, 0.625, 0.3246], ["Sb", 0.375, 0.875, 0.3246], ["Sb", 0.625, 0.125, 0.3246], ["Sb", 0.875, 0.375, 0.3246], ["Sb", 0.625, 0.625, 0.3246], ["Sb", 0.875, 0.875, 0.3246], ["Ga", 0.0, 0.0, 0.2783], ["Ga", 0.25, 0.25, 0.2783], ["Ga", 0.0, 0.5, 0.2783], ["Ga", 0.25, 0.75, 0.2783], ["Ga", 0.5, 0.0, 0.2783], ["Ga", 0.75, 0.25, 0.2783], ["Ga", 0.5, 0.5, 0.2783], ["Ga", 0.75, 0.75, 0.2783], ["Sb", 0.125, 0.375, 0.2319], ["Sb", 0.375, 0.125, 0.2319], ["Sb", 0.125, 0.875, 0.2319], ["Sb", 0.375, 0.625, 0.2319], ["Sb", 0.625, 0.375, 0.2319], ["Sb", 0.875, 0.125, 0.2319], ["Sb", 0.625, 0.875, 0.2319], ["Sb", 0.875, 0.625, 0.2319], ["Ga", 0.0, 0.25, 0.1855], ["Ga", 0.25, 0.0, 0.1855], ["Ga", 0.0, 0.75, 0.1855], ["Ga", 0.25, 0.5, 0.1855], ["Ga", 0.5, 0.25, 0.1855], ["Ga", 0.75, 0.0, 0.1855], ["Ga", 0.5, 0.75, 0.1855], ["Ga", 0.75, 0.5, 0.1855], ["Sb", 0.125, 0.125, 0.1391], ["Sb", 0.375, 0.375, 0.1391], ["Sb", 0.125, 0.625, 0.1391], ["Sb", 0.375, 0.875, 0.1391], ["Sb", 0.625, 0.125, 0.1391], ["Sb", 0.875, 0.375, 0.1391], ["Sb", 0.625, 0.625, 0.1391], ["Sb", 0.875, 0.875, 0.1391], ["Ga", 0.9997, 0.0037, 0.0921], ["Ga", 0.2448, 0.2502, 0.0908], ["Ga", 0.0036, 0.4987, 0.0921], ["Ga", 0.2496, 0.747, 0.0899], ["Ga", 0.5017, 0.9998, 0.0939], ["Ga", 0.7407, 0.2559, 0.0923], ["Ga", 0.5024, 0.5028, 0.0893], ["Ga", 0.7479, 0.7426, 0.0925], ["Sb", 0.1165, 0.3722, 0.0421], ["Sb", 0.3796, 0.1232, 0.0466], ["Sb", 0.1226, 0.8785, 0.0434], ["Sb", 0.3728, 0.6198, 0.041], ["Sb", 0.6312, 0.3812, 0.0379], ["Sb", 0.8641, 0.1276, 0.0493], ["Sb", 0.6138, 0.8629, 0.0474], ["Sb", 0.8736, 0.6181, 0.045], ["Ga", 0.9662, 0.2582, 0.9985], ["Ga", 0.2851, 0.97, 0.0015], ["Ga", 0.9643, 0.7801, 0.0025], ["Ga", 0.2573, 0.4798, 0.9947], ["Ga", 0.472, 0.2755, 0.9993], ["Ga", 0.758, 0.9767, 0.0093], ["Ga", 0.4745, 0.7702, 0.9949], ["Ga", 0.7992, 0.4647, 0.9899], ["Sc", 0.0762, 0.1446, 0.5418], ["O", 0.1973, 0.273, 0.9336], ["O", 0.4458, 0.147, 0.7663], ["O", 0.1446, 0.076, 0.5973], ["Al", 0.8001, 0.3388, 0.6331], ["Al", 0.3788, 0.2662, 0.751], ["Al", 0.5145, 0.1291, 0.8151], ["O", 0.7521, 0.2736, 0.5889], ["O", 0.3768, 0.7884, 0.6716], ["O", 0.301, 0.9365, 0.8782], ["O", 0.782, 0.7809, 0.9116], ["O", 0.7621, 0.0825, 0.5364], ["Al", 0.5121, 0.0676, 0.7272], ["O", 0.1215, 0.7122, 0.6551], ["O", 0.4832, 0.9885, 0.8243], ["Sc", 0.0508, 0.4048, 0.6638], ["O", 0.6102, 0.5928, 0.8838], ["Al", 0.8036, 0.5865, 0.6174], ["Sc", 0.6036, 0.5595, 0.6672], ["Sc", 0.3883, 0.8602, 0.816], ["Al", 0.3463, 0.2941, 0.9316], ["O", 0.6094, 0.4226, 0.7126], ["O", 0.9541, 0.8807, 0.5927], ["Al", 0.8598, 0.6696, 0.9291], ["O", 0.9933, 0.9724, 0.7591], ["Al", 0.9376, 0.9577, 0.8082], ["Sc", 0.4967, 0.5002, 0.7539], ["O", 0.4158, 0.3221, 0.7023], ["O", 0.6056, 0.1668, 0.4675], ["O", 0.4287, 0.3756, 0.8987], ["O", 0.7727, 0.3131, 0.5104], ["Sc", 0.0199, 0.1543, 0.628], ["Sc", 0.6331, 0.9237, 0.8029], ["Sc", 0.1083, 0.633, 0.917], ["O", 0.1343, 0.4614, 0.5347], ["O", 0.3513, 0.4343, 0.5685], ["O", 0.5253, 0.7905, 0.7813], ["Sc", 0.7399, 0.1008, 0.8542], ["O", 0.5623, 0.6412, 0.7203], ["Sc", 0.3645, 0.8182, 0.9157], ["O", 0.7754, 0.565, 0.7412], ["O", 0.2601, 0.052, 0.9539], ["Al", 0.2365, 0.3617, 0.5395], ["Al", 0.2549, 0.7705, 0.6424], ["O", 0.056, 0.1926, 0.7621], ["O", 0.577, 0.8753, 0.6551], ["O", 0.106, 0.6252, 0.4729], ["O", 0.3443, 0.1937, 0.6072], ["Al", 0.5976, 0.028, 0.9213], ["O", 0.9471, 0.3151, 0.6262], ["O", 0.0029, 0.8346, 0.8233], ["O", 0.8715, 0.6546, 0.8042], ["Al", 0.0717, 0.5832, 0.5214], ["O", 0.2556, 0.7384, 0.8149], ["O", 0.9696, 0.8688, 0.6837], ["O", 0.5675, 0.5641, 0.8026], ["Al", 0.9488, 0.9986, 0.7091], ["O", 0.1634, 0.8244, 0.728], ["O", 0.3429, 0.8758, 0.7564], ["Sc", 0.0622, 0.5052, 0.7474], ["O", 0.354, 0.3652, 0.9803], ["O", 0.1947, 0.0544, 0.7359], ["Al", 0.8637, 0.6732, 0.7511], ["Al", 0.7008, 0.492, 0.9015], ["O", 0.2841, 0.6443, 0.6073], ["O", 0.2249, 0.8383, 0.5944], ["O", 0.167, 0.4614, 0.7062], ["O", 0.7054, 0.6169, 0.4875], ["O", 0.7723, 0.5588, 0.9438], ["O", 0.8042, 0.9444, 0.8219], ["O", 0.0064, 0.0192, 0.5133], ["Al", 0.4583, 0.3852, 0.5341], ["Al", 0.5016, 0.6095, 0.8489], ["O", 0.4629, 0.9854, 0.9225], ["Al", 0.6097, 0.2482, 0.5941], ["Sc", 0.6539, 0.6826, 0.7765], ["O", 0.2438, 0.2681, 0.7347], ["O", 0.0272, 0.1457, 0.9705], ["O", 0.974, 0.948, 0.8923], ["Sc", 0.7723, 0.4801, 0.5196], ["O", 0.0801, 0.5208, 0.869], ["Sc", 0.4318, 0.7467, 0.7311], ["O", 0.4685, 0.5397, 0.6423], ["Al", 0.7526, 0.1759, 0.7164], ["O", 0.6952, 0.8923, 0.5746], ["O", 0.7788, 0.8564, 0.651], ["O", 0.7722, 0.7862, 0.7434], ["O", 0.5659, 0.4699, 0.5184], ["O", 0.6022, 0.1757, 0.7089], ["O", 0.6859, 0.7671, 0.8312], ["O", 0.198, 0.2275, 0.5136], ["O", 0.8773, 0.3492, 0.965], ["Sc", 0.9269, 0.2552, 0.7974], ["O", 0.1706, 0.9664, 0.8125], ["O", 0.3196, 0.1833, 0.8867], ["Sc", 0.882, 0.9592, 0.5505], ["Al", 0.2444, 0.2792, 0.6206], ["Sc", 0.79, 0.4139, 0.7185], ["O", 0.3485, 0.8487, 0.9779], ["O", 0.6709, 0.9429, 0.8862], ["Al", 0.2302, 0.7214, 0.5644], ["Al", 0.3516, 0.5131, 0.6145], ["O", 0.3685, 0.6106, 0.7558], ["O", 0.9995, 0.4153, 0.8017], ["Al", 0.1033, 0.063, 0.7803], ["O", 0.7726, 0.4775, 0.6523], ["Al", 0.2944, 0.6048, 0.8018], ["O", 0.6221, 0.1475, 0.8937], ["O", 0.501, 0.249, 0.8434], ["Al", 0.1353, 0.1771, 0.7157], ["Al", 0.5475, 0.2735, 0.8986], ["O", 0.9259, 0.112, 0.5828], ["Al", 0.2364, 0.9743, 0.6135], ["O", 0.2002, 0.5526, 0.952], ["Sc", 0.7098, 0.8977, 0.7038], ["O", 0.9257, 0.6607, 0.882], ["Al", 0.2702, 0.3647, 0.6942], ["O", 0.2747, 0.7245, 0.5164], ["Al", 0.2681, 0.9407, 0.7156], ["O", 0.8088, 0.04, 0.7105], ["Sc", 0.8484, 0.7768, 0.8464], ["Sc", 0.4391, 0.1081, 0.5739], ["O", 0.8158, 0.2421, 0.8412], ["O", 0.524, 0.0173, 0.527], ["O", 0.1274, 0.092, 0.8946], ["Sc", 0.9268, 0.5365, 0.8439], ["Al", 0.6705, 0.8185, 0.6193], ["O", 0.8527, 0.1144, 0.9027], ["O", 0.8309, 0.5031, 0.575], ["O", 0.5878, 0.3231, 0.637], ["Al", 0.1487, 0.1398, 0.9473], ["Sc", 0.8513, 0.2958, 0.8978], ["O", 0.9873, 0.0861, 0.8247], ["Al", 0.6457, 0.018, 0.5569], ["Al", 0.9086, 0.8269, 0.6362], ["Al", 0.0627, 0.7667, 0.6996], ["O", 0.1569, 0.2564, 0.6663], ["Sc", 0.8276, 0.9458, 0.9257], ["O", 0.0155, 0.2536, 0.8775], ["Sc", 0.1419, 0.8223, 0.787], ["Al", 0.5558, 0.306, 0.6866], ["O", 0.3846, 0.9768, 0.6099], ["O", 0.1476, 0.3036, 0.5833], ["O", 0.2243, 0.9232, 0.6633], ["O", 0.4108, 0.0073, 0.6963], ["Al", 0.1252, 0.4377, 0.8302], ["O", 0.8683, 0.8895, 0.9828], ["O", 0.1892, 0.7737, 0.9049], ["O", 0.4728, 0.2204, 0.9459], ["O", 0.5922, 0.1036, 0.5964], ["O", 0.8104, 0.2646, 0.754], ["O", 0.9806, 0.6925, 0.9562], ["O", 0.9549, 0.4315, 0.7107], ["O", 0.6971, 0.0131, 0.9598], ["O", 0.3471, 0.36, 0.4998], ["O", 0.9999, 0.6681, 0.7322], ["Sc", 0.3801, 0.3644, 0.8424], ["O", 0.9142, 0.6799, 0.6287], ["Al", 0.9852, 0.1004, 0.8808], ["O", 0.6616, 0.3582, 0.9101], ["O", 0.5128, 0.267, 0.5559], ["O", 0.78, 0.2724, 0.6788], ["Al", 0.1687, 0.2367, 0.8811], ["Sc", 0.6189, 0.776, 0.8927], ["O", 0.9431, 0.5188, 0.5068], ["Al", 0.8309, 0.2089, 0.5491], ["O", 0.1787, 0.5249, 0.7927], ["O", 0.4608, 0.75, 0.8621], ["O", 0.0222, 0.104, 0.6861], ["O", 0.3757, 0.5412, 0.8396], ["Al", 0.3445, 0.0527, 0.9069], ["Sc", 0.0042, 0.398, 0.5688], ["O", 0.212, 0.3313, 0.8433], ["O", 0.8232, 0.4531, 0.8752], ["O", 0.4118, 0.3766, 0.7811], ["Sc", 0.1332, 0.9069, 0.8753], ["Al", 0.0504, 0.6434, 0.6149], ["O", 0.6021, 0.9635, 0.741], ["O", 0.9635, 0.2675, 0.5376], ["O", 0.0476, 0.5043, 0.6181], ["O", 0.2814, 0.4075, 0.6427], ["O", 0.0898, 0.67, 0.5639], ["O", 0.5159, 0.7614, 0.9409], ["O", 0.8611, 0.8575, 0.4923], ["Al", 0.44, 0.9179, 0.6548], ["O", 0.6849, 0.6697, 0.6236], ["O", 0.6499, 0.0941, 0.8045]]}, "definitions": "The barrier for holes is the channel's valence edge less the insulator's, and that for electrons is the insulator's conduction edge less the channel's. By our own rule, the glass's valence edge passes over one filled level for every 20 anions, which in oxides usually puts it 0.2 to 0.7 eV under the highest, and with nitrogen can put it further. Its conduction edge passes over up to as many empty levels that are spread over fewer than ten atoms.", "run_times": ["r²SCAN and HSE06 on the channel's crystal in our DFT code (8 atoms): 64 s on 16 vCPUs (AMD EPYC).", "melt, quench and vibrations of the glass with PET-MAD, 6 runs (120 atoms): 1,468 to 2,858 s each on 4 vCPUs (AMD EPYC, Intel Xeon).", "r²SCAN relaxation of the glass in our DFT code, 6 runs (120 atoms): 139 to 681 s each on 16 vCPUs (AMD EPYC).", "levels of the glass in our DFT code, once with HSE06 and twice with dielectric-dependent PBE0, 6 runs (120 atoms): 236 to 462 s each on 16 vCPUs (AMD EPYC, Intel Xeon).", "melt and quench of the insulator on the channel with PET-MAD, 10 runs (275 atoms): 734 to 2,001 s each on 16 vCPUs (AMD EPYC, Intel Xeon).", "r²SCAN relaxation of the stack in our DFT code, 10 runs (275 atoms): 296 to 465 s each on 16 vCPUs (AMD EPYC, Intel Xeon)."]}